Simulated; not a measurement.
{"formula": "Lu3AlO6", "space_group": "R-3", "property": "Seebeck coefficient against doping and temperature", "of": {"carriers": "electrons"}, "method": {"name": "Boltzmann equation at a constant relaxation time, on r²SCAN's bands with spin–orbit coupling", "program": "The DFT code and BoltzTraP2 26.3.1", "known_error": "In our only tests with gaps over 1 eV in r²SCAN, on three oxides and TiCoSb, whose gaps reach 2.2 eV, it fell short of all 14 measured coefficients, typically by a third."}, "notes": ["BoltzTraP2 interpolated the bands from 55 k-points that symmetry leaves distinct, and misses further points near the edges by about 3 meV.", "Each mass is that of one parabolic band with as many electrons and the same conductivity or Seebeck coefficient.", "The values without an axis are for grains of all orientations side by side.", "While one sign of carrier conducts, the coefficient depends on how the relaxation time changes with energy, and not on its length. The second set of values has scattering in proportion to the density of states, which in doped crystals missed measurements by more, nearly always falling short, and sometimes had the wrong sign.", "Doping only moves the Fermi level in the static crystal's bands, which is crude at 10²¹ per cm³. Phonon drag and polarons are left out, and whether the crystal can be so doped or so heated isn't calculated.", "The remaining notes are on the crystal's structure and ground state.", "The gap in r²SCAN is typically 20 to 30% too narrow, by our tests."], "caution": "Some of these results are doubtful; see the notes after them.", "values": {"net_doping_per_cm3": [1e+18, 1e+19, 1e+20, 1e+21], "seebeck_coefficient_microvolt_per_K": {"300 K": [-380, -192, -54, null], "600 K": [-467, -272, -102, -65], "900 K": [-524, -328, -153, -86]}, "seebeck_coefficient_with_scattering_by_density_of_states_microvolt_per_K": {"300 K": [-332, -152, -30, null], "600 K": [-419, -226, -59, 80], "900 K": [-468, -272, -91, 53]}, "seebeck_coefficient_by_axis_microvolt_per_K": {"a": {"300 K": [-382, -193, -53, null], "600 K": [-467, -272, -100, -62], "900 K": [-523, -327, -150, -84]}, "c": {"300 K": [-378, -189, -54, null], "600 K": [-465, -271, -105, -70], "900 K": [-527, -331, -158, -91]}}, "conductivity_over_relaxation_time_1e18_per_ohm_m_s": {"300 K": [0.068, 0.68, 6.5, null], "600 K": [0.066, 0.66, 6.1, 25], "900 K": [0.059, 0.59, 5.2, 22]}, "conductivity_over_relaxation_time_by_axis_1e18_per_ohm_m_s": {"a": {"300 K": [0.069, 0.69, 6.7, null], "600 K": [0.067, 0.67, 6.3, 24], "900 K": [0.06, 0.6, 5.3, 22]}, "c": {"300 K": [0.066, 0.66, 6.1, null], "600 K": [0.064, 0.63, 5.8, 27], "900 K": [0.057, 0.56, 5.0, 24]}}, "fermi_level_above_the_conduction_band_bottom_eV": {"300 K": [-0.05, 0.02, 0.19, null], "600 K": [-0.15, -0.02, 0.17, 0.48], "900 K": [-0.28, -0.1, 0.13, 0.43]}, "conductivity_mass_in_electron_masses": {"300 K": [0.42, 0.42, 0.43, null], "600 K": [0.43, 0.43, 0.46, 1.1], "900 K": [0.48, 0.48, 0.54, 1.3]}, "seebeck_mass_in_electron_masses": {"300 K": [0.41, 0.41, 0.39, null], "600 K": [0.41, 0.4, 0.39, 1.1], "900 K": [0.42, 0.43, 0.45, 1.0]}, "highest_power_factor_over_relaxation_time_1e10_W_per_m_K2_s": {"300 K": 3.7, "600 K": 10, "900 K": 17}, "doping_at_that_power_factor_per_cm3": {"300 K": 8e+20, "600 K": 1e+21, "900 K": 1e+21}, "seebeck_coefficient_at_that_power_factor_microvolt_per_K": {"300 K": -39, "600 K": -65, "900 K": -86}, "with_a_coefficient_of_at_least_100_microvolt_per_K": {"highest_power_factor_over_relaxation_time_1e10_W_per_m_K2_s": {"300 K": 2.7, "600 K": 6.9, "900 K": 12}, "doping_at_that_power_factor_per_cm3": {"300 K": 2e+19, "600 K": 5e+19, "900 K": 3e+20}, "seebeck_coefficient_at_that_power_factor_microvolt_per_K": {"300 K": -136, "600 K": -146, "900 K": -100}}, "gap_of_these_bands_eV": 4.84}, "structure": {"cell": {"a": 9.06, "c": 10.428}, "sites": [["Lu", "18f", 0.0418, 0.2679, 0.2034], ["Al", "3a", 0, 0, 0], ["Al", "3b", 0, 0, 0.5], ["O", "18f", 0.0274, 0.1818, 0.8888], ["O", "18f", 0.0272, 0.1975, 0.4028]], "relaxed_in": "r²SCAN", "starting_structure": "a calculated one from the Materials Project"}, "ground_state": {"method": "r²SCAN", "program": "dft", "energy_above_hull_meV_per_atom": 33, "magnetic_order": "none"}, "notes_on_the_results": {"notes": ["The bands have a gap of 4.84 eV, against a gap of 4.96 eV without spin–orbit coupling.", "Within 0.3 eV of their bottom, the conduction bands have minima at Γ (one valley).", "A null Seebeck coefficient at one doping is where the Fermi level would lie over 0.5 eV beyond the gap, which wasn't calculated.", "The highest power factor is sought among the dopings of 10¹⁷ to 10²¹ per cm³ that give the coefficient the carriers' own sign, and leave the Fermi level within 0.5 eV of the gap. At 300, 600 and 900 K it is still rising at one of those limits. At 300, 600 and 900 K its coefficient is under 100 μV/K in size, so the carriers' own conduction of heat would leave a poor thermoelectric."]}, "run_times": {"this_property": ["r²SCAN+SOC single point with band energies, 3 runs (20 atoms, 54 k-points): from 33 s (bands at 8 k-points) to 3.1 min (bands at 51 k-points) on 4 vCPUs (Intel Xeon), summing to 5.8 min.", "BoltzTraP2, band interpolation and Boltzmann transport (20 atoms, 32 bands, 55 irreducible k-points): 11 s on 4 vCPUs (AMD EPYC).", "BoltzTraP2, band interpolation and search for valleys (20 atoms, 32 bands, 55 irreducible k-points): 4 s on 4 vCPUs (AMD EPYC).", "Together these used 24 vCPU-minutes."]}}